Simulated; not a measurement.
{"formula": "CsGa3I8", "space_group": "C2/m", "property": "orbital make-up of the electronic states", "method": {"name": "r²SCAN+rVV10, with Löwdin's projections of the states", "program": "our DFT code", "known_error": "In our tests on 61 crystals, our DFT code and VASP agreed within 0.05 eV on a centre and 1 point on a share nine times in ten, but another choice of orbitals often changes a share by 10 to 60% of itself, and typically moves a centre by 0.1 eV, or by 0.3 for an early metal's d and 0.7 for a metal's p."}, "notes": ["Our DFT code projects the states on free atoms' orbitals, made orthogonal by Löwdin's method, and our own script averages over energy, so counts and shares are approximate.", "A shell's centre is the mean energy of the middle 80% of its filled states, over all its element's atoms, and its marks are the means around their 10% and 90% points. Its count includes its share of the bonds, so a formally empty shell has one too.", "Energies are from the valence-band top, and states are counted down to −17 eV. A shell may have gaps between its marks, so its centre is a mean and needn't be a level. Weight in a distant band can pull a mark far out, and the centre too.", "The shares of the highest filled and the lowest empty state are means over any states that are degenerate with them. Those within 0.3 eV can differ, since a flatter band nearby can outweigh that state.", "The rest of the states lies in shells that aren't named, such as most elements' outer s, or in no orbital, as between the atoms. Most metals' empty p shells aren't projected on, so their neighbours' counts and shares take in part of that weight.", "The empty d shell of Cs isn't projected on, so the other atoms' shares take in part of that weight.", "These states are calculated without spin–orbit coupling, which would split Cs 5p and I 5p.", "The remaining notes are on the crystal's structure and ground state.", "The gap of a halide in r²SCAN+rVV10 is typically 25 to 35% too narrow, by our tests."], "structure": {"cell": {"a": 11.797, "b": 8.373, "c": 11.135, "beta": 99.49}, "sites": [["Cs", "2a", 0, 0, 0], ["Ga", "2c", 0, 0, 0.5], ["Ga", "4i", 0.4152, 0, 0.7238], ["I", "4i", 0.2743, 0, 0.5248], ["I", "4i", 0.3259, 0, 0.9183], ["I", "8j", 0.0488, 0.2555, 0.7276]], "relaxed_in": "r²SCAN+rVV10", "starting_structure": "a calculated one from the Alexandria database"}, "values": {"filled_shells": {"Cs 5p": {"electrons_per_atom": 6.0, "centre_eV": -8.09, "lower_mark_eV": -8.1, "upper_mark_eV": -8.1}, "Ga 4s": {"electrons_per_atom": 1.4, "centre_eV": -5.4, "lower_mark_eV": -11.4, "upper_mark_eV": -0.7}, "Ga 4p": {"electrons_per_atom": 1.6, "centre_eV": null, "lower_mark_eV": null, "upper_mark_eV": -1.9}, "I 5p": {"electrons_per_atom": 5.2, "centre_eV": -1.88, "lower_mark_eV": -3.9, "upper_mark_eV": -0.8}}, "shares_within_0.3_eV_of_the_valence_band_top_percent": {"I 5p": 70, "Ga 4s": 27, "Ga 4p": 1, "the rest": 2}, "shares_within_0.3_eV_of_the_conduction_band_bottom_percent": {"I 5p": 43, "Ga 4s": 36, "Ga 4p": 9, "the rest": 12}, "shares_of_the_highest_filled_state_percent": {"I 5p": 71, "Ga 4s": 27, "the rest": 2}, "shares_of_the_lowest_empty_state_percent": {"I 5p": 37, "Ga 4s": 34, "Ga 4p": 18, "the rest": 11}}, "ground_state": {"method": "r²SCAN+rVV10", "program": "our DFT code", "energy_above_hull_meV_per_atom": 58, "magnetic_order": "none"}, "notes_on_the_results": {"notes": ["Part of Ga 4p lies far down, among the s bands, which pull its lower mark down to −12.2 eV, and can pull its centre too, which comes out at −5.13 eV, so neither is given as a value.", "The highest energy at which Cs 5p holds most of the states is −8.04 eV, and the next band begins 1.70 eV above that."]}, "run_times": {"this_property": ["Our DFT code, r²SCAN+rVV10 single point with density of states (12 atoms, 48 k-points, 320-point k-mesh for the density of states): 58 s on 16 vCPUs (Intel Xeon)."]}}